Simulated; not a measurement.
{"series": "exchange with a surface group, as the site's atoms change (reaction: Ga(CH₃)₃(g) + H* → Ga(CH₃)₂* + CH₄(g); crystal: Ge; face: (001)-2×1; cover of the other sites: H)", "what_changes": "the site's atoms", "about": "These values are gathered from the members' own records, and the series may have further members that aren't given here. A pair of members is compared in the methods that have both. The methods disagree on it if two put it in opposite orders, each by more than any stated margin, and it's otherwise too close to tell if one is within that margin. Signs are counted likewise. A percentage is null where the mean size is within the margin. Agreement between methods doesn't show that they're right.", "quantities": [{"quantity": "the barrier from the lowest earlier minimum on the surface to the saddle, in eV", "methods_and_checks": ["Plane-wave PAW DFT on slabs in the DFT code, with no zero-point terms. A learned potential proposed the structures, r²SCAN+rVV10 converged them, and any other method is a single point on those. This sort of step hasn't been checked against measurements. Where 17 of our saddles' energies from the gas were set against experiments, mostly for small molecules on silicon and metals, r²SCAN+rVV10 was off by 0.38 eV on average (70% of their mean size), and too low in 16. On the same structures the error was 0.30 eV (55%) in rev-vdW-DF2, 0.28 eV (51%) in RPBE. RPBE has no dispersion term, so can put a state that dispersion binds, as it does a large adsorbed molecule, far too high. The methods' agreement is therefore also counted without it. A value “on a cluster” is a hybrid's on the slab, corrected to the named method on a cluster that is cut from it, and so isn't independent of that hybrid's."], "members": [{"member": "at a surface Ge atom", "r²SCAN+rVV10": 0.85, "CCSD(T) on a cluster": 1.11, "HSE06-D3(BJ)": 0.9, "rev-vdW-DF2": 0.79, "RPBE": 0.92, "ωB97M-V": 1.18}, {"member": "at a surface Sn atom next to Ge", "r²SCAN+rVV10": 0.77, "CCSD(T) on a cluster": 1.02, "HSE06-D3(BJ)": 0.82, "rev-vdW-DF2": 0.69, "RPBE": 0.71, "ωB97M-V": 1.09}], "agreement": {"margin": 0.03, "all methods but CCSD(T) on a cluster and RPBE": {"on_each_member's_sign": {"agree": 2, "disagree": 0}, "on_each_pair's_order": {"agree": 1, "disagree": 0}}, "all methods": {"on_each_member's_sign": {"agree": 2, "disagree": 0}, "on_each_pair's_order": {"agree": 1, "disagree": 0}}, "HSE06-D3(BJ) against r²SCAN+rVV10": {"on_each_member's_sign": {"agree": 2, "disagree": 0}, "on_each_pair's_order": {"agree": 1, "disagree": 0}, "mean_difference": 0.05, "mean_absolute_difference_as_percent_of_the_mean_size": 6.2, "mean_absolute_difference_in_changes_between_members_as_percent_of_their_mean_size": 0.0}, "rev-vdW-DF2 against r²SCAN+rVV10": {"on_each_member's_sign": {"agree": 2, "disagree": 0}, "on_each_pair's_order": {"agree": 1, "disagree": 0}, "mean_difference": -0.07, "mean_absolute_difference_as_percent_of_the_mean_size": 8.6, "mean_absolute_difference_in_changes_between_members_as_percent_of_their_mean_size": 25.0}, "ωB97M-V against r²SCAN+rVV10": {"on_each_member's_sign": {"agree": 2, "disagree": 0}, "on_each_pair's_order": {"agree": 1, "disagree": 0}, "mean_difference": 0.325, "mean_absolute_difference_as_percent_of_the_mean_size": 40.1, "mean_absolute_difference_in_changes_between_members_as_percent_of_their_mean_size": 12.5}, "CCSD(T) on a cluster against r²SCAN+rVV10": {"on_each_member's_sign": {"agree": 2, "disagree": 0}, "on_each_pair's_order": {"agree": 1, "disagree": 0}, "mean_difference": 0.255, "mean_absolute_difference_as_percent_of_the_mean_size": 31.5, "mean_absolute_difference_in_changes_between_members_as_percent_of_their_mean_size": 12.5}, "RPBE against r²SCAN+rVV10": {"on_each_member's_sign": {"agree": 2, "disagree": 0}, "on_each_pair's_order": {"agree": 1, "disagree": 0}, "mean_difference": 0.005, "mean_absolute_difference_as_percent_of_the_mean_size": 8.0, "mean_absolute_difference_in_changes_between_members_as_percent_of_their_mean_size": 162.5}}}, {"quantity": "the largest rise on the whole way from the reactants to the products, any desorption included, in eV", "methods_and_checks": ["Plane-wave PAW DFT on slabs in the DFT code, with no zero-point terms. A learned potential proposed the structures, r²SCAN+rVV10 converged them, and any other method is a single point on those. This sort of step hasn't been checked against measurements. Where 17 of our saddles' energies from the gas were set against experiments, mostly for small molecules on silicon and metals, r²SCAN+rVV10 was off by 0.38 eV on average (70% of their mean size), and too low in 16. On the same structures the error was 0.30 eV (55%) in rev-vdW-DF2, 0.28 eV (51%) in RPBE. RPBE has no dispersion term, so can put a state that dispersion binds, as it does a large adsorbed molecule, far too high. The methods' agreement is therefore also counted without it. A value “on a cluster” is a hybrid's on the slab, corrected to the named method on a cluster that is cut from it, and so isn't independent of that hybrid's."], "members": [{"member": "at a surface Ge atom", "r²SCAN+rVV10": 0.85, "CCSD(T) on a cluster": 1.11, "HSE06-D3(BJ)": 0.9, "rev-vdW-DF2": 0.79, "RPBE": 1.19, "ωB97M-V": 1.18}, {"member": "at a surface Sn atom next to Ge", "r²SCAN+rVV10": 0.77, "CCSD(T) on a cluster": 1.02, "HSE06-D3(BJ)": 0.82, "rev-vdW-DF2": 0.69, "RPBE": 1.05, "ωB97M-V": 1.09}], "agreement": {"margin": 0.03, "all methods but CCSD(T) on a cluster and RPBE": {"on_each_member's_sign": {"agree": 2, "disagree": 0}, "on_each_pair's_order": {"agree": 1, "disagree": 0}}, "all methods": {"on_each_member's_sign": {"agree": 2, "disagree": 0}, "on_each_pair's_order": {"agree": 1, "disagree": 0}}, "HSE06-D3(BJ) against r²SCAN+rVV10": {"on_each_member's_sign": {"agree": 2, "disagree": 0}, "on_each_pair's_order": {"agree": 1, "disagree": 0}, "mean_difference": 0.05, "mean_absolute_difference_as_percent_of_the_mean_size": 6.2, "mean_absolute_difference_in_changes_between_members_as_percent_of_their_mean_size": 0.0}, "rev-vdW-DF2 against r²SCAN+rVV10": {"on_each_member's_sign": {"agree": 2, "disagree": 0}, "on_each_pair's_order": {"agree": 1, "disagree": 0}, "mean_difference": -0.07, "mean_absolute_difference_as_percent_of_the_mean_size": 8.6, "mean_absolute_difference_in_changes_between_members_as_percent_of_their_mean_size": 25.0}, "ωB97M-V against r²SCAN+rVV10": {"on_each_member's_sign": {"agree": 2, "disagree": 0}, "on_each_pair's_order": {"agree": 1, "disagree": 0}, "mean_difference": 0.325, "mean_absolute_difference_as_percent_of_the_mean_size": 40.1, "mean_absolute_difference_in_changes_between_members_as_percent_of_their_mean_size": 12.5}, "CCSD(T) on a cluster against r²SCAN+rVV10": {"on_each_member's_sign": {"agree": 2, "disagree": 0}, "on_each_pair's_order": {"agree": 1, "disagree": 0}, "mean_difference": 0.255, "mean_absolute_difference_as_percent_of_the_mean_size": 31.5, "mean_absolute_difference_in_changes_between_members_as_percent_of_their_mean_size": 12.5}, "RPBE against r²SCAN+rVV10": {"on_each_member's_sign": {"agree": 2, "disagree": 0}, "on_each_pair's_order": {"agree": 1, "disagree": 0}, "mean_difference": 0.31, "mean_absolute_difference_as_percent_of_the_mean_size": 38.3, "mean_absolute_difference_in_changes_between_members_as_percent_of_their_mean_size": 75.0}}}, {"quantity": "the saddle's energy from the gas, in eV", "methods_and_checks": ["Plane-wave PAW DFT on slabs in the DFT code, with no zero-point terms. A learned potential proposed the structures, r²SCAN+rVV10 converged them, and any other method is a single point on those. This sort of step hasn't been checked against measurements. Where 17 of our saddles' energies from the gas were set against experiments, mostly for small molecules on silicon and metals, r²SCAN+rVV10 was off by 0.38 eV on average (70% of their mean size), and too low in 16. On the same structures the error was 0.30 eV (55%) in rev-vdW-DF2, 0.28 eV (51%) in RPBE. RPBE has no dispersion term, so can put a state that dispersion binds, as it does a large adsorbed molecule, far too high. The methods' agreement is therefore also counted without it. A value “on a cluster” is a hybrid's on the slab, corrected to the named method on a cluster that is cut from it, and so isn't independent of that hybrid's."], "members": [{"member": "at a surface Ge atom", "r²SCAN+rVV10": 0.38, "CCSD(T) on a cluster": 0.6, "HSE06-D3(BJ)": 0.32, "rev-vdW-DF2": 0.39, "RPBE": 1.19, "ωB97M-V": 0.69}, {"member": "at a surface Sn atom next to Ge", "r²SCAN+rVV10": 0.21, "CCSD(T) on a cluster": 0.42, "HSE06-D3(BJ)": 0.16, "rev-vdW-DF2": 0.23, "RPBE": 1.05, "ωB97M-V": 0.52}], "agreement": {"margin": 0.03, "all methods but CCSD(T) on a cluster and RPBE": {"on_each_member's_sign": {"agree": 2, "disagree": 0}, "on_each_pair's_order": {"agree": 1, "disagree": 0}}, "all methods": {"on_each_member's_sign": {"agree": 2, "disagree": 0}, "on_each_pair's_order": {"agree": 1, "disagree": 0}}, "HSE06-D3(BJ) against r²SCAN+rVV10": {"on_each_member's_sign": {"agree": 2, "disagree": 0}, "on_each_pair's_order": {"agree": 1, "disagree": 0}, "mean_difference": -0.055, "mean_absolute_difference_as_percent_of_the_mean_size": 18.6, "mean_absolute_difference_in_changes_between_members_as_percent_of_their_mean_size": 5.9}, "rev-vdW-DF2 against r²SCAN+rVV10": {"on_each_member's_sign": {"agree": 2, "disagree": 0}, "on_each_pair's_order": {"agree": 1, "disagree": 0}, "mean_difference": 0.015, "mean_absolute_difference_as_percent_of_the_mean_size": 5.1, "mean_absolute_difference_in_changes_between_members_as_percent_of_their_mean_size": 5.9}, "ωB97M-V against r²SCAN+rVV10": {"on_each_member's_sign": {"agree": 2, "disagree": 0}, "on_each_pair's_order": {"agree": 1, "disagree": 0}, "mean_difference": 0.31, "mean_absolute_difference_as_percent_of_the_mean_size": 105.1, "mean_absolute_difference_in_changes_between_members_as_percent_of_their_mean_size": 0.0}, "CCSD(T) on a cluster against r²SCAN+rVV10": {"on_each_member's_sign": {"agree": 2, "disagree": 0}, "on_each_pair's_order": {"agree": 1, "disagree": 0}, "mean_difference": 0.215, "mean_absolute_difference_as_percent_of_the_mean_size": 72.9, "mean_absolute_difference_in_changes_between_members_as_percent_of_their_mean_size": 5.9}, "RPBE against r²SCAN+rVV10": {"on_each_member's_sign": {"agree": 2, "disagree": 0}, "on_each_pair's_order": {"agree": 1, "disagree": 0}, "mean_difference": 0.825, "mean_absolute_difference_as_percent_of_the_mean_size": 279.7, "mean_absolute_difference_in_changes_between_members_as_percent_of_their_mean_size": 17.6}}}, {"quantity": "the adsorption energy, in eV", "methods_and_checks": ["Plane-wave PAW DFT on slabs in the DFT code, with no zero-point terms. A learned potential proposed the structures, r²SCAN+rVV10 converged them, and any other method is a single point on those. This sort of step hasn't been checked against measurements. Where 17 of our saddles' energies from the gas were set against experiments, mostly for small molecules on silicon and metals, r²SCAN+rVV10 was off by 0.38 eV on average (70% of their mean size), and too low in 16. On the same structures the error was 0.30 eV (55%) in rev-vdW-DF2, 0.28 eV (51%) in RPBE. RPBE has no dispersion term, so can put a state that dispersion binds, as it does a large adsorbed molecule, far too high. The methods' agreement is therefore also counted without it. A value “on a cluster” is a hybrid's on the slab, corrected to the named method on a cluster that is cut from it, and so isn't independent of that hybrid's."], "members": [{"member": "at a surface Ge atom", "r²SCAN+rVV10": -0.47, "CCSD(T) on a cluster": -0.51, "HSE06-D3(BJ)": -0.58, "rev-vdW-DF2": -0.41, "RPBE": 0.27, "ωB97M-V": -0.49}, {"member": "at a surface Sn atom next to Ge", "r²SCAN+rVV10": -0.56, "CCSD(T) on a cluster": -0.6, "HSE06-D3(BJ)": -0.65, "rev-vdW-DF2": -0.46, "RPBE": 0.34, "ωB97M-V": -0.56}], "agreement": {"margin": 0.03, "all methods but CCSD(T) on a cluster and RPBE": {"on_each_member's_sign": {"agree": 2, "disagree": 0}, "on_each_pair's_order": {"agree": 1, "disagree": 0}}, "all methods": {"on_each_member's_sign": {"agree": 0, "disagree": 2}, "on_each_pair's_order": {"agree": 0, "disagree": 1}}, "HSE06-D3(BJ) against r²SCAN+rVV10": {"on_each_member's_sign": {"agree": 2, "disagree": 0}, "on_each_pair's_order": {"agree": 1, "disagree": 0}, "mean_difference": -0.1, "mean_absolute_difference_as_percent_of_the_mean_size": 19.4, "mean_absolute_difference_in_changes_between_members_as_percent_of_their_mean_size": 22.2}, "rev-vdW-DF2 against r²SCAN+rVV10": {"on_each_member's_sign": {"agree": 2, "disagree": 0}, "on_each_pair's_order": {"agree": 1, "disagree": 0}, "mean_difference": 0.08, "mean_absolute_difference_as_percent_of_the_mean_size": 15.5, "mean_absolute_difference_in_changes_between_members_as_percent_of_their_mean_size": 44.4}, "ωB97M-V against r²SCAN+rVV10": {"on_each_member's_sign": {"agree": 2, "disagree": 0}, "on_each_pair's_order": {"agree": 1, "disagree": 0}, "mean_difference": -0.01, "mean_absolute_difference_as_percent_of_the_mean_size": 1.9, "mean_absolute_difference_in_changes_between_members_as_percent_of_their_mean_size": 22.2}, "CCSD(T) on a cluster against r²SCAN+rVV10": {"on_each_member's_sign": {"agree": 2, "disagree": 0}, "on_each_pair's_order": {"agree": 1, "disagree": 0}, "mean_difference": -0.04, "mean_absolute_difference_as_percent_of_the_mean_size": 7.8, "mean_absolute_difference_in_changes_between_members_as_percent_of_their_mean_size": 0.0}, "RPBE against r²SCAN+rVV10": {"on_each_member's_sign": {"agree": 0, "disagree": 2}, "on_each_pair's_order": {"agree": 0, "disagree": 1}, "mean_difference": 0.82, "mean_absolute_difference_as_percent_of_the_mean_size": 159.2, "mean_absolute_difference_in_changes_between_members_as_percent_of_their_mean_size": 177.8}}}, {"quantity": "the reaction energy, in eV", "methods_and_checks": ["Plane-wave PAW DFT on slabs in the DFT code, with no zero-point terms. A learned potential proposed the structures, r²SCAN+rVV10 converged them, and any other method is a single point on those. This sort of step hasn't been checked against measurements. Where 17 of our saddles' energies from the gas were set against experiments, mostly for small molecules on silicon and metals, r²SCAN+rVV10 was off by 0.38 eV on average (70% of their mean size), and too low in 16. On the same structures the error was 0.30 eV (55%) in rev-vdW-DF2, 0.28 eV (51%) in RPBE. RPBE has no dispersion term, so can put a state that dispersion binds, as it does a large adsorbed molecule, far too high. The methods' agreement is therefore also counted without it. A value “on a cluster” is a hybrid's on the slab, corrected to the named method on a cluster that is cut from it, and so isn't independent of that hybrid's."], "members": [{"member": "at a surface Ge atom", "r²SCAN+rVV10": -1.14, "CCSD(T) on a cluster": -1.15, "HSE06-D3(BJ)": -1.28, "rev-vdW-DF2": -1.16, "RPBE": -0.84, "ωB97M-V": -1.08}, {"member": "at a surface Sn atom next to Ge", "r²SCAN+rVV10": -1.28, "CCSD(T) on a cluster": -1.27, "HSE06-D3(BJ)": -1.4, "rev-vdW-DF2": -1.3, "RPBE": -0.91, "ωB97M-V": -1.2}], "agreement": {"margin": 0.03, "all methods but CCSD(T) on a cluster and RPBE": {"on_each_member's_sign": {"agree": 2, "disagree": 0}, "on_each_pair's_order": {"agree": 1, "disagree": 0}}, "all methods": {"on_each_member's_sign": {"agree": 2, "disagree": 0}, "on_each_pair's_order": {"agree": 1, "disagree": 0}}, "HSE06-D3(BJ) against r²SCAN+rVV10": {"on_each_member's_sign": {"agree": 2, "disagree": 0}, "on_each_pair's_order": {"agree": 1, "disagree": 0}, "mean_difference": -0.13, "mean_absolute_difference_as_percent_of_the_mean_size": 10.7, "mean_absolute_difference_in_changes_between_members_as_percent_of_their_mean_size": 14.3}, "rev-vdW-DF2 against r²SCAN+rVV10": {"on_each_member's_sign": {"agree": 2, "disagree": 0}, "on_each_pair's_order": {"agree": 1, "disagree": 0}, "mean_difference": -0.02, "mean_absolute_difference_as_percent_of_the_mean_size": 1.7, "mean_absolute_difference_in_changes_between_members_as_percent_of_their_mean_size": 0.0}, "ωB97M-V against r²SCAN+rVV10": {"on_each_member's_sign": {"agree": 2, "disagree": 0}, "on_each_pair's_order": {"agree": 1, "disagree": 0}, "mean_difference": 0.07, "mean_absolute_difference_as_percent_of_the_mean_size": 5.8, "mean_absolute_difference_in_changes_between_members_as_percent_of_their_mean_size": 14.3}, "CCSD(T) on a cluster against r²SCAN+rVV10": {"on_each_member's_sign": {"agree": 2, "disagree": 0}, "on_each_pair's_order": {"agree": 1, "disagree": 0}, "mean_difference": 0.0, "mean_absolute_difference_as_percent_of_the_mean_size": 0.8, "mean_absolute_difference_in_changes_between_members_as_percent_of_their_mean_size": 14.3}, "RPBE against r²SCAN+rVV10": {"on_each_member's_sign": {"agree": 2, "disagree": 0}, "on_each_pair's_order": {"agree": 1, "disagree": 0}, "mean_difference": 0.335, "mean_absolute_difference_as_percent_of_the_mean_size": 27.7, "mean_absolute_difference_in_changes_between_members_as_percent_of_their_mean_size": 50.0}}}]}